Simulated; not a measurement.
{"step": "Ru(EtCp)(dmpd)* → Ru(EtCp)* + dmpd*", "covered_by": "O*, 10 in the cell, or 5.9 a nm²", "abbreviations": {"dmpd": "2,4-dimethylpentadienyl, C7H11", "EtCp": "ethylcyclopentadienyl, C7H9"}, "face": "Ru(10-15)", "about": "Part of a network of reactions for the thermal atomic layer deposition of Ru on itself. The slab was cut from the crystal at rev-vdW-DF2's lattice (a = 2.711, c = 4.276 Å), and is 7.2 Å thick, with its lowest 50% of atoms held. It has narrow (0001) terraces, between steps of both close-packed sorts. In rev-vdW-DF2's tests of this slab with Cl, CO and an adatom, a finer k-mesh than the energies' moved an energy of adsorption by up to 0.01 eV (0.6%), a wider cell (where the site was the same) by 0.01 eV (0.6%), and more held layers by 0.13 eV (7.0%), where the percentages are of those energies' mean size.", "method": "Plane-wave PAW DFT in our DFT code. rev-vdW-DF2 made the structures and vibrations, from starts that learned potentials proposed, and r²SCAN+rVV10, optB88-vdW and RPBE are single points on those structures. optB88-vdW is close kin to rev-vdW-DF2, so their agreement shows little. RPBE has no dispersion, so it binds large fragments too weakly, to the slab and to each other. A star marks what is adsorbed. Energies are electronic, with no zero-point energy unless they say so. PET-MAD ran with D3 dispersion. The slab is Ru100, with its lowest 50 atoms held, in a cell of 1.69 nm² by 25 Å, with a dipole correction. Its k-mesh is 2×2 shifted for structures and 2×2 shifted for energies, which are extrapolated from a Gaussian smearing of 0.2 eV. Each energy had a search for lower electronic states. rev-vdW-DF2's also tested for a magnet, and the other methods have spin only where it found one. In a bond or a structure the slab's atoms are marked (s) and the layer's (l), and z is from the slab's highest atom under the layer alone. Atoms count as bonded within 1.22 times the sum of their covalent radii plus 0.1 Å, and hollows of different stacking aren't told apart. Wavenumbers are with the slab held still, so by the reduced mass the stretch of a bond to one of its atoms is too low, by up to about half where that atom is much the lighter. The layer is held still too, so the stretch of a heavy atom's bond to one of its light atoms can be several times too low. The layer's copies are spectators, and whatever the equation names is added to them. Every structure has that same count, which stay whole on the slab but are arranged anew, and its energy is taken against the layer alone, as its own search arranged it, which needn't be the lowest way. What is added can squeeze the spectators into the rest of a small cell, which can cost more than on a wide face at this coverage. Only a metal atom that is added, bare or in a complex, may bond to spectators, and not if one of its ligands is their like. Any other bond to one counts as another species, and so as another step. Whether such a layer would form, or last at a process's temperature, isn't tested here. Each reactant and product is at its lowest found, in a cell of its own with the whole layer. But Ru(EtCp)(dmpd)* was sought by landing the free molecule, so a lower form may lie behind a barrier. A path may pass through such a form, and the values still count from the given one.", "the_layer_alone_in_rev-vdW-DF2": {"copies_by_their_bonds": {"O to 3 Ru": 8, "O to 2 Ru": 2}}, "search": "The learned potential PET-MAD began 32 scans, tried tops in 80 further arrangements of the spectators, and refined the lowest. A further search put DFT's top on the clean face among the spectators. Another search began from a low pose of Ru(EtCp)(dmpd)* that DFT had relaxed. DFT tried only the lowest few paths, and a lower one may exist. Moves between sites, of the spectators too, are taken to be faster than the step.", "known_errors": ["Against 15 barriers of small molecules on Ru, Rh, Ir and NiAl, derived from measurements (three are those of functionals that match molecular beams, one of them RPBE), the mean absolute error was 0.41 eV (46% of the mean size) in rev-vdW-DF2, 0.50 (55%) in r²SCAN+rVV10, 0.35 (39%) in optB88-vdW and 0.16 (18%) in RPBE. On average rev-vdW-DF2 put the 7 from the gas 0.56 eV (77%) too low, the 5 splittings on the surface 0.29 eV (31%) too low and the 3 recombinations 0.28 eV (22%) too high. In rev-vdW-DF2, 29 differences between them of over 0.2 eV (0.87 on average) were 58% off, and 86% had the right sign. So rev-vdW-DF2 missed our pass mark (0.2 eV and 25%, with differences under 50% off and 85% right in sign). RPBE met it. Trends between faces are barely tested. No measured case had a halogen, a precursor or a large ligand, or was on Mo or a silicide.", "In all 26 whole reactions that were checked against tabulated enthalpies (of metal halides, carbonyls and RuO₄), all four methods put the way from the gaseous precursor to the film too far uphill, by a mean 1.6 to 1.9 eV a molecule (47% to 57% of the mean size). Their spread doesn't show this error, and how it's shared among the steps is unknown.", "That check is of clean faces. Among spectators only two values were checked, water's binding among O on Ru and CO's barrier to burning among O on Rh (with 0.44 of a layer, against the measured 0.5), and the mean absolute error was 0.18 eV (20% of the mean size) in rev-vdW-DF2, 0.33 (37%) in r²SCAN+rVV10, 0.18 (21%) in optB88-vdW and 0.27 (30%) in RPBE. These are too few for a pass.", "A lower arrangement may exist. A fragment that is no step's reactant has seldom had such a start.", "Of 161 random states and tops on covered faces, a search twice as long from another seed found one lower by over 0.1 eV for 29 (18%), by 1.12 eV at most, and only a higher one for 25. It found one for 1 of the 2 that had none.", "In 14 random cases with no spin in the narrower cells, VASP's r²SCAN+rVV10 gave the saddles' heights over their two ends within 0.008 eV of this program's on average (1.0% of their mean size), and 0.04 eV at worst."], "outcome": "The top is a saddle that was converged on DFT's forces, with a negative curvature along its mode. DFT relaxations from its two sides gave the structures before and after it. Those could stop at 0.05 eV/Å, so either may be a shelf and no true minimum.", "top_above_the_reactants_eV": {"clean": {"r²SCAN+rVV10": 0.23, "optB88-vdW": 0.13, "RPBE": 0.14}}, "top_above_the_free_molecule_eV": {"clean": {"rev-vdW-DF2": -3.93, "r²SCAN+rVV10": -4.47, "optB88-vdW": -4.04, "RPBE": -1.4}}, "entrance": "PET-MAD pressed the molecule through the layer onto the slab and lifted it off in several ways, and DFT relaxed only the highest point of the lowest one or two, with the height of its centre held and springs that keep its bonds from stretching far, which can raise it. A point whose layer then moved by over 0.8 Å is passed over, so the easiest way in may be lower. It lay 2.6 Å from the slab, and at -0.72 eV against the free molecule in rev-vdW-DF2. So no clear barrier over the gas was seen, but the potential may hide one further in.", "rates": {"about": "By transition-state theory, at kT/h over the highest in free energy of the top and the two sides, with no tunnelling, diffusion or count of equivalent paths. Where two fragments meet, a constant is per site, and is to be multiplied by both coverages. The adsorbate's atoms vibrate harmonically on a rigid slab, with imaginary modes and those under 50 cm⁻¹ raised to that, which understates the entropy of what is loosely bound. They leave out the layer's own vibrations and the entropy of its arrangements. The products apart have no energy here, so no rise to them is counted.", "°C": [200, 300, 400], "from_the_gas": {"about": "Of an ideal gas that is trapped at every collision, and then either leaves or takes this step, on 15 sites a nm². It assumes a free way to where the path begins, which may be a ready hole in the layer, so the real chance may be orders of magnitude lower.", "collisions_per_site_and_s_at_10_Pa": [4700.0, 4300.0, 4000.0], "log10_chance_per_collision_if_the_way_in_is_free": {"rev-vdW-DF2": [0.0, 0.0, 0.0], "r²SCAN+rVV10": [0.0, 0.0, 0.0], "optB88-vdW": [0.0, 0.0, 0.0], "RPBE": [-10.9, -9.9, -9.2], "range": [10.9, 9.9, 9.2], "range_without_RPBE": [0.0, 0.0, 0.0]}}}, "in_rev-vdW-DF2": {"apart": {"Ru(EtCp)(dmpd)*": "Ru to 3 Ru; C to 1 Ru (×4)"}, "along_the_path": {"before": {"eV_against_the_top_on_the_structures_mesh": -0.42, "parting_Ru1–C13_Å": 2.39, "bonded": "Ru to 3 Ru; C to 1 Ru (×4)"}, "top": {"eV_against_the_top_on_the_structures_mesh": 0.0, "parting_Ru1–C13_Å": 3.0, "bonded": "Ru to 3 Ru; C to 1 Ru (×5)"}, "after": {"eV_against_the_top_on_the_structures_mesh": -0.2, "parting_Ru1–C13_Å": 4.08, "bonded": "Ru to 3 Ru; C to 1 Ru (×5)"}}, "at_the_top": {"bonds_to_the_slab_Å": {"Ru1–Ru(s)": [2.45, 2.48, 2.69], "C2–Ru(s)": [2.19], "C5–Ru(s)": [2.46], "C10–Ru(s)": [2.18], "C12–Ru(s)": [2.27], "C13–Ru(s)": [2.18]}, "own_bonds_Å": {"C2–C5": 1.42, "C5–C6": 1.51, "C5–C10": 1.45, "C10–C12": 1.43, "C12–C13": 1.47, "C12–C16": 1.51, "C20–C24": 1.53, "Ru1–C27": 2.27, "C24–C27": 1.5, "Ru1–C28": 2.24, "C27–C28": 1.44, "Ru1–C30": 2.24, "C28–C30": 1.43, "Ru1–C32": 2.25, "C30–C32": 1.43, "Ru1–C34": 2.28, "C27–C34": 1.43, "C32–C34": 1.43}, "bader_charge_e": 0.18, "bader_charges_e": {"Ru1": 0.35, "C2": -0.14, "C5": -0.05, "C6": 0.03, "C10": -0.13, "C12": -0.07, "C13": -0.17, "C16": 0.02, "C20": 0.03, "C24": 0.07, "C27": -0.08, "C28": -0.12, "C30": -0.1, "C32": -0.09, "C34": -0.1}, "work_function_eV": {"the_layer_alone": 5.87, "with_it": 4.64}, "wavenumbers_cm-1": "78i 47 49 58 72 88 99 104 130 150 163 169 175 186 215 219 222 269 293 305 308 315 347 355 388 412 428 435 474 547 555 576 583 604 647 742 765 776 800 810 829 846 855 855 888 900 905 936 962 964 973 989 997 1009 1010 1031 1034 1041 1047 1069 1162 1195 1218 1238 1238 1289 1308 1336 1341 1343 1353 1355 1363 1376 1389 1401 1407 1417 1432 1440 1441 1446 1447 1460 1469 2801 2917 2921 2946 2964 2978 2985 2986 2989 3013 3022 3035 3040 3055 3072 3119 3139 3140 3152 3160", "to_the_nearest_spectators_Å": ["H35–O(l) 1.98", "H14–O(l) 2.24", "H33–O(l) 2.44"]}}, "run_times": ["a search for a fragment's layers with the learned potential PET-MAD (140 atoms): 4,876 s on 16 vCPUs (AMD EPYC).", "anneals by molecular dynamics, and relaxations with a learned potential, and not DFT (110 atoms): 48 s on one shared H100.", "relaxations with a learned potential, and not DFT (110 atoms): 1 s on one shared H100.", "rev-vdW-DF2 relaxation of a slab in our DFT code, 5 runs (110 atoms): 116 to 527 s each on 16 vCPUs (AMD EPYC, Intel Xeon).", "rev-vdW-DF2 single point on a slab in our DFT code, with a search for lower electronic states, 4 runs (110 to 145 atoms): 81 to 1,246 s each on 16 vCPUs (AMD EPYC, Intel Xeon).", "a search for a fragment's poses with the learned potential PET-MAD (135 atoms): 2,777 s on 16 vCPUs (AMD EPYC).", "a search for a step's saddles with the learned potential PET-MAD, 4 runs (135 to 145 atoms): 1,826 to 3,713 s each on 16 vCPUs (AMD EPYC, Intel Xeon).", "a search for a fragment's poses among spectators with the learned potential PET-MAD (145 atoms): 1,449 s on 16 vCPUs (AMD EPYC).", "rev-vdW-DF2 search for a saddle and its ends in our DFT code, with the learned potential PET-MAD choosing the steps, 2 runs (145 atoms): 3,177 to 4,558 s each on 16 vCPUs (AMD EPYC, Intel Xeon).", "r²SCAN+rVV10 single point on a slab in our DFT code, with a search for lower electronic states, 2 runs (110 to 145 atoms): 335 to 508 s each on 16 vCPUs (AMD EPYC, Intel Xeon).", "optB88-vdW single point on a slab in our DFT code, with a search for lower electronic states, 2 runs (110 to 145 atoms): 96 to 178 s each on 16 vCPUs (AMD EPYC, Intel Xeon).", "RPBE single point on a slab in our DFT code, with a search for lower electronic states, 2 runs (110 to 145 atoms): 61 to 103 s each on 16 vCPUs (AMD EPYC, Intel Xeon).", "rev-vdW-DF2 force constants of an adsorbate by finite differences in our DFT code, 6 runs (145 atoms): 1,665 to 2,457 s each on 16 vCPUs (AMD EPYC, Intel Xeon)."]}